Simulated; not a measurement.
{"formula": "Sr7Sn(BO3)6", "space_group": "R-3", "property": "Bader charges", "method": {"name": "r²SCAN, with Bader's analysis of the density", "program": "our DFT code", "known_error": "In our tests on over 100 crystals, our DFT code's and VASP's mean charges of an element differed by 0.01 e in the median, and by about 0.3 e at most, in perchlorates, where our DFT code's match a calculation with all the electrons."}, "notes": ["Sites are numbered by element in the order of the structure's list, and are given only where an element's atoms differ by 0.05 e or more.", "A Bader charge is not an oxidation state: in a salt it's usually smaller, and in an alloy it also counts how the atoms share the space.", "Our own script averages the atoms' charges, and gives any maximum of the density on a bond between two like atoms of a non-metal or metalloid to those atoms.", "The values leave out spin–orbit coupling.", "The remaining notes are on the crystal's structure and ground state.", "The gap in r²SCAN is typically 20 to 30% too narrow, by our tests."], "values": {"mean_charges_e": {"Sr": 1.66, "Sn": 2.61, "B": 2.39, "O": -1.59}, "charges_of_unlike_sites_e": {"O1": -1.61, "O2": -1.54, "O3": -1.61}, "mean_basin_volumes_Å3": {"Sr": 16.7, "Sn": 9.9, "B": 1.6, "O": 15.5}}, "structure": {"cell": {"a": 12.475, "c": 9.244}, "sites": [["Sr", "3a", 0, 0, 0], ["Sr", "18f", 0.0348, 0.4642, 0.3067], ["Sn", "3b", 0, 0, 0.5], ["B", "18f", 0.0561, 0.1953, 0.2453], ["O", "18f", 0.0048, 0.261, 0.1909], ["O", "18f", 0.0294, 0.1559, 0.3903], ["O", "18f", 0.0362, 0.8644, 0.1685]], "relaxed_in": "r²SCAN", "starting_structure": "a calculated one from the Materials Cloud three-dimensional crystals database, as copied in the data set Massive Atomic Diversity"}, "ground_state": {"method": "r²SCAN", "program": "our DFT code", "energy_above_hull_meV_per_atom": 0, "magnetic_order": "none"}, "run_times": {"this_property": ["Our DFT code, r²SCAN single point with Bader charges (32 atoms, 100 k-points): 16 s on 16 vCPUs (AMD EPYC)."]}}